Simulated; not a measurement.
{"material": "amorphous Sn₃₈In₃₆Ga₂₆ oxide", "nominal_atomic_percent": {"Ga": 9.67, "In": 13.38, "O": 62.83, "Sn": 14.13}, "how_its_cells_were_made": "The learned potential PET-MAD-S 1.6 cooled 6 melts of about 100 atoms (starting temperature 3600 to 4000 K) at 79 to 88 K/ps, with its pressure corrected to DFT's, to 45% of their starting temperature, and then to 300 K in a few ps. VASP, in r²SCAN+rVV10 without spin, then relaxed each glass's atoms and volume at 0 K. Springs kept the hot anions from pairing. So fast a quench leaves more disorder than a real glass has, and the composition may really crystallise or unmix.", "cell": "Number 3 of 6. One cell's values scatter about the glass's.", "atoms_in_the_cell": {"Ga": 9, "In": 13, "O": 61, "Sn": 14}, "structure": {"method": "A learned potential's quench, last relaxed in r²SCAN+rVV10 by our DFT code.", "cubic_cell_side_angstrom": 10.69, "positions_angstrom": {"Ga": [[10.55, 8.98, 2.52], [4.95, 3.01, 6.55], [5.48, 10.4, 6.66], [8.6, 0.42, 7.26], [2.67, 8.18, 7.83], [1.37, 1.26, 8.33], [0.64, 10.02, 5.72], [0.4, 6.22, 2.21], [10.52, 8.07, 8.49]], "In": [[0.14, 3.18, 0.26], [7.95, 3.26, 5.75], [7.73, 8.74, 3.97], [2.47, 6.4, 10.56], [3.2, 3.58, 2.32], [7.39, 9.4, 9.46], [8.43, 6.69, 0.68], [5.2, 8.94, 1.79], [0.28, 4.86, 8.25], [5.44, 6.96, 9.69], [0.04, 7.01, 5.29], [2.16, 0.64, 2.35], [3.55, 10.41, 9.98]], "O": [[6.86, 5.25, 10.08], [9.43, 7.49, 2.36], [0.85, 5.4, 6.39], [9.41, 9.87, 8.41], [9.49, 4.08, 9.47], [6.18, 6.54, 5.72], [0.04, 1.49, 9.71], [3.11, 1.61, 8.97], [9.83, 8.23, 10.27], [1.4, 7.03, 8.92], [5.71, 10.48, 10.51], [2.36, 3.67, 4.52], [10.09, 5.07, 1.14], [0.92, 8.55, 6.92], [6.48, 2.43, 2.23], [3.83, 1.72, 3.19], [1.5, 10.1, 9.19], [4.11, 7.23, 1.12], [3.91, 8.7, 3.67], [3.4, 3.88, 7.04], [3.82, 8.41, 9.32], [7.57, 5.1, 1.95], [5.02, 4.71, 2.41], [0.75, 2.87, 7.43], [1.33, 7.77, 1.8], [5.6, 3.17, 8.28], [6.88, 10.6, 7.78], [9.61, 0.14, 5.75], [4.35, 3.24, 0.35], [1.63, 0.69, 6.51], [1.64, 2.48, 1.52], [3.96, 9.36, 6.76], [6.27, 10.55, 2.65], [9.56, 6.63, 7.86], [3.42, 10.1, 1.3], [4.01, 5.55, 9.43], [6.79, 7.99, 0.31], [10.55, 5.41, 3.76], [8.33, 2.22, 7.52], [0.84, 0.98, 4.03], [5.77, 3.56, 4.97], [9.89, 2.91, 4.83], [1.92, 6.74, 4.45], [7.69, 4.76, 7.21], [4.21, 6.05, 4.32], [0.43, 10.38, 1.47], [8.97, 10.07, 3.02], [7.23, 2.59, 10.54], [9.36, 2.41, 2.19], [6.76, 7.76, 8.25], [2.21, 5.43, 1.83], [7.99, 4.89, 4.44], [1.71, 4.27, 9.77], [0.48, 8.92, 4.27], [4.98, 1.28, 5.85], [8.44, 10.63, 0.16], [6.38, 7.45, 3.1], [3.5, 6.86, 6.75], [8.78, 7.72, 5.49], [6.19, 9.34, 5.3], [7.57, 1.48, 4.62]], "Sn": [[6.14, 4.01, 0.92], [9.45, 1.12, 3.83], [2.73, 5.32, 5.68], [4.68, 7.93, 5.41], [6.93, 0.92, 0.97], [5.67, 1.55, 3.89], [7.62, 3.61, 8.86], [7.78, 6.72, 6.91], [3.65, 3.58, 9.18], [10.4, 10.29, 10.31], [9.18, 4.26, 2.94], [6.16, 5.54, 3.86], [3.03, 7.1, 2.84], [1.11, 2.46, 5.51]]}}, "density": {"method": "The volume that VASP's r²SCAN+rVV10 gave after the learned potential's quench.", "known_error": "It was 4% from the measured density (root mean square) in 45 oxide glasses and dense films.", "g_per_cm3": 6.47}, "thermal_conductivity": {"method": "Calculated by the harmonic theory of Allen and Feldman, in r²SCAN+rVV10 without spin, by our plane-wave PAW DFT code. That relaxed the cell's atoms again at its volume, to 0.003 eV/Å, and found its force constants by perturbation theory, at 500 eV and Γ. They were interpolated to 4×4×4 wavevectors, with the long-ranged forces of the Born charges. A mode's diffusivity sums its couplings to the others by the heat flux, and we gave that sum's delta function a Gaussian's standard deviation of 1.1 meV, which is four spacings of the lower half of the modes. The modes have Bose–Einstein statistics, and the structure is frozen at every temperature. Anharmonicity, the long free paths of sound waves, any electrons' heat and a film's interfaces are left out.", "known_error": "It usually reads low, and it failed its check on films. For about 55 bulk oxide glasses at room temperature, it gave a median 0.8 of the measured value, and 0.65 to 1.1 for eight in ten. About a quarter of those were measured as diffusivities, which we multiplied by our own heat capacities. For 19 oxide and nitride films the median was 0.8 too, but that range was 0.5 to 1.6, and it predicted the changes between one laboratory's films no better than assuming none. In–Zn and In–Ga–Zn oxides read 0.45 to 0.75, and no oxide of Hf or Zr could be checked. Other temperatures are nearly unchecked, and the cold values can be much lower still, as Si₃N₄'s was at 100 K.", "at_300_k_w_per_m_k": 0.824, "along_x_y_and_z_at_300_k_w_per_m_k": [0.847, 0.811, 0.813], "by_temperature_w_per_m_k": {"100 K": 0.458, "150 K": 0.604, "200 K": 0.704, "250 K": 0.774, "300 K": 0.824, "400 K": 0.884, "500 K": 0.918, "600 K": 0.938}}, "dielectric_response": {"method": "Perturbation theory in r²SCAN+rVV10 by our DFT code, on a shifted 2×2×2 mesh, with the ions' part from the harmonic modes at Γ. One soft mode can dominate that part in a cell.", "known_error": "These weren't themselves checked against measurements. In 356 oxide cells both constants were a median 2% above those of a method in VASP, whose static constant erred by about 25% against measured oxides. That one was 1.6 to 1.8 times too high for five of nine films with much La or Zr, and only 0.4 to 0.6 of the four highest measured constants, those of Nb₂O₅, SrTa₂O₆, LaLuO₃ and a bismuth borate.", "electronic_dielectric_constant": 4.2, "static_dielectric_constant": 16.2, "mean_born_charges_e": {"Ga": 3.0, "In": 3.37, "O": -2.09, "Sn": 4.04}}, "run_times": ["r²SCAN+rVV10 relaxation, perturbation theory with a field and Allen–Feldman sums in our DFT code (97 atoms): 823 s on 16 vCPUs (AMD EPYC)."]}